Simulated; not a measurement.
{"formula": "Zn2HfF8", "space_group": "C2/m", "property": "elastic stiffness", "method": {"name": "r²SCAN, from the stresses under strains of about 1% with the atoms relaxed, at 0 K", "program": "dft", "known_error": "In our tests of r²SCAN on semiconductors and insulators without moments, the bulk modulus was typically 6% from the measured one (167 crystals), and the shear modulus 4%, mostly too high (57)."}, "notes": ["The constants are the independent ones, in Voigt's notation, with x along a and y in the plane of a and b.", "The first three moduli are a polycrystal's, as Hill's means of Reuss's and Voigt's bounds, and they give the sound speeds and the Debye temperature. The hydrostatic bulk modulus is a single crystal's, in the limit of zero pressure. The minimum conductivity is Cahill's estimate of what vibrations alone would carry in the same solid fully disordered, at high temperature, and isn't the crystal's.", "An elastically stable crystal can still have unstable vibrations.", "The values leave out spin–orbit coupling.", "The remaining notes are on the crystal's structure and ground state.", "The gap of a halide in r²SCAN is typically 25 to 35% too narrow, by our tests."], "caution": "Some of these results are doubtful; see the notes after them.", "values": {"bulk_modulus_GPa": 73.5, "shear_modulus_GPa": 26.1, "young_modulus_GPa": 69.9, "poisson_ratio": 0.34, "elastically_stable": true, "elastic_constants_GPa": {"C11": 138, "C12": 41.9, "C13": 58.7, "C22": 182, "C23": 47.7, "C33": 100, "C44": 26.7, "C55": 17.4, "C66": 20.0, "C15": -27.4, "C25": -3.6, "C35": -5.7, "C46": 2.2}, "density_g_per_cm3": 5.53, "hydrostatic_bulk_modulus_GPa": 67.2, "bulk_modulus_bounds_GPa": [67.2, 79.7], "shear_modulus_bounds_GPa": [21.1, 31.0], "universal_anisotropy_index": 2.5, "bulk_over_shear_modulus": 2.82, "young_moduli_along_x_y_z_GPa": [68.7, 157, 67.9], "linear_compressibilities_along_x_y_z_per_TPa": [6.59, 2.78, 5.52], "longitudinal_sound_speed_km_per_s": 4.42, "transverse_sound_speed_km_per_s": 2.17, "mean_sound_speed_km_per_s": 2.44, "debye_temperature_K": 312, "minimum_lattice_thermal_conductivity_W_per_m_K": 0.9}, "structure": {"cell": {"a": 9.334, "b": 6.955, "c": 4.278, "beta": 93.53}, "sites": [["Zn", "4i", 0.3811, 0, 0.7242], ["Hf", "2a", 0, 0, 0], ["F", "4i", 0.1724, 0, 0.7438], ["F", "4i", 0.4036, 0, 0.2423], ["F", "8j", 0.1007, 0.2097, 0.248]], "relaxed_in": "r²SCAN", "starting_structure": "a calculated one from the Alexandria database"}, "ground_state": {"method": "r²SCAN", "program": "dft", "energy_above_hull_meV_per_atom": 68, "magnetic_order": "none"}, "notes_on_the_results": {"notes": ["The crystal is so anisotropic that its polycrystal's shear modulus, and what follows from that, is only a rough guide."]}, "run_times": {"this_property": ["r²SCAN relaxation in a fixed cell for the elastic constants, 9 runs (11 atoms, 147 k-points): from 6 s to 15 s (both of those: 4 steps) on 16 vCPUs (AMD EPYC), summing to 99 s."]}}